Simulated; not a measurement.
{"formula": "C15H10F2N2O5", "space_group": "Pc", "property": "refractive index and optical absorption", "method": {"name": "r²SCAN+rVV10 by independent particles, moved to HSE06's gap, without excitons, local fields, phonons or spin–orbit coupling", "program": "dft", "known_error": "In our tests on three crystals of molecules or rare-gas atoms the refractive index was 6 to 9% too high, partly because their relaxed cells are denser than the measured ones."}, "notes": ["Local fields, which are strong in a molecule or a molecular ion, would lower the index most along its bonds, and can halve the birefringence, though they hardly changed a carbonate's.", "The onsets rest on HSE06's gap, which is too narrow in such crystals, and leave out excitons, which lower a real edge and so take back much of that error, or reverse it. In our two tests, that gap lay 0.3 and 0.4 eV above the measured edge of absorption.", "Coordinates of k are in the reciprocal axes of the conventional cell.", "The remaining notes are on the crystal's structure and ground state.", "In a crystal of molecules, the gap in r²SCAN+rVV10 was typically 35 to 45% narrower than by G₀W₀ in our tests."], "values": {"refractive_index_at_long_wavelengths": 1.82, "electronic_permittivity": 3.3, "refractive_index_at_589_nm": 1.88, "refractive_index_at_589_nm_by_polarisation": {"at 44° from c": 1.51, "at 38° from a": 2.02, "along b": 2.07}, "birefringence_at_long_wavelengths": 0.488, "birefringence_at_589_nm": 0.562, "abbe_number": 15, "onset_of_direct_absorption_at_1_per_μm_eV": 3.1, "onset_above_band_gap_eV": 0.11, "onset_of_direct_absorption_at_10_per_μm_eV": 3.86, "direct_absorption_at_589_nm_per_μm": 0, "efficiency_of_an_ideal_solar_cell_0.5_μm_thick_by_direct_absorption_percent": 2.4}, "structure": {"cell": {"a": 4.892, "b": 14.072, "c": 9.394, "beta": 96.05}, "sites": [["C", "2a", 0, 0.0153, 0], ["C", "2a", 0.0314, 0.284, 0.5801], ["C", "2a", 0.0557, 0.1856, 0.979], ["C", "2a", 0.122, 0.0929, 0.9404], ["C", "2a", 0.3484, 0.2199, 0.4375], ["C", "2a", 0.6041, 0.4308, 0.8049], ["C", "2a", 0.6797, 0.4766, 0.2762], ["C", "2a", 0.7176, 0.3553, 0.7376], ["C", "2a", 0.7642, 0.2947, 0.1214], ["C", "2a", 0.7455, 0.1208, 0.1351], ["C", "2a", 0.812, 0.029, 0.0979], ["C", "2a", 0.8698, 0.4593, 0.1786], ["C", "2a", 0.8669, 0.2, 0.078], ["C", "2a", 0.9156, 0.37, 0.6426], ["C", "2a", 0.9882, 0.4635, 0.6149], ["H", "2a", 0.0567, 0.0556, 0.4704], ["H", "2a", 0.1446, 0.3558, 0.1201], ["H", "2a", 0.1988, 0.1845, 0.3609], ["H", "2a", 0.422, 0.1714, 0.5234], ["H", "2a", 0.4555, 0.418, 0.8804], ["H", "2a", 0.5174, 0.2465, 0.383], ["H", "2a", 0.5908, 0.4178, 0.3292], ["H", "2a", 0.5947, 0.1326, 0.2096], ["H", "2a", 0.6584, 0.2828, 0.7577], ["H", "2a", 0.7195, 0.0314, 0.6457], ["O", "2a", 0.2272, 0.3028, 0.495], ["O", "2a", 0.3437, 0.0094, 0.3019], ["O", "2a", 0.4596, 0.1386, 0.7995], ["O", "2a", 0.5216, 0.3024, 0.1435], ["O", "2a", 0.9554, 0.2039, 0.6039], ["N", "2a", 0.321, 0.0735, 0.84], ["N", "2a", 0.9468, 0.3671, 0.1403], ["F", "2a", 0.1585, 0.2603, 0.9171], ["F", "2a", 0.1737, 0.484, 0.5242]], "relaxed_in": "r²SCAN+rVV10", "starting_structure": "a measured one from the Crystallography Open Database"}, "ground_state": {"method": "r²SCAN+rVV10", "program": "dft", "energy_above_hull_meV_per_atom": 368, "magnetic_order": "none"}, "notes_on_the_results": {"notes": ["Every transition is moved up by 0.80 eV, which makes the least direct gap 3.00 eV, as in HSE06. That is also its band gap, to within 0.02 eV.", "The transition across r²SCAN+rVV10's least direct gap, at the zone-boundary point k = (0.5, 0, 0), is forbidden or nearly so: its Kane energy 2|p|²/m is under 0.01 eV. The first transition at that point whose mean Kane energy is 1 eV or more lies 0.95 eV higher.", "Some polarisation reaches 1 per μm at 3.05 eV, and at 3.81 eV all of them do, a spread of 0.77 eV. The first polarisation lies along b and the last at 41° from c, 90° apart. In between, the strongest absorption falls back to 0.68 per μm, at 3.56 eV.", "Up to 10 eV, the mean ε₂, smoothed by 0.1 eV, has 6 peaks, of which the lowest in energy and the most prominent are 3.3 at 4.5 eV, 4.0 at 5.6 eV, 2.7 at 6.5 eV and 1.2 at 7.4 eV.", "Sunlight (AM1.5G) offers 1.9 mA/cm² above the band gap of 2.99 eV, of which a film 500 nm thick on a mirror, with no reflection at its front, absorbs 1.0. With only the radiative loss of a perfect absorber with that gap, a film's efficiency would be 2.4%.", "The remaining notes are on the crystal's structure and ground state.", "Its volume ends 7% smaller and its cell's c ends 7% shorter than in the measured structure from which it began. The calculation leaves out thermal and zero-point expansion."]}, "run_times": {"this_property": ["HSE06 single point with band energies (68 atoms, 20 k-points, bands at 6 k-points): 51 s on 32 vCPUs (Intel Xeon).", "r²SCAN+rVV10 single point with independent-particle optics (68 atoms, 36 k-points, 18-point k-mesh for the optics, 283 bands, k·p interpolation between the k-points): 2.3 min on 16 vCPUs (Intel Xeon).", "r²SCAN+rVV10 single point with independent-particle optics (68 atoms, 36 k-points, 1 k-point for the optics, 87 empty bands): 79 s on 16 vCPUs (Intel Xeon).", "Together these used 85 vCPU-minutes."]}}